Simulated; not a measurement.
{"formula": "Sr2ScGaO5", "space_group": "Ima2", "property": "point defect", "of": {"defect": "O vacancy", "site": ["O", "8c", 0.012, 0.7465, 0.2459]}, "method": {"name": "HSE06 supercell at one k-point, with the atoms held where r²SCAN left them after a search in PBEsol, and corrected for its size", "program": "VASP 6.6.1, with our DFT code for the band gap and the permittivities, and pydefect 0.10.1 for the correction", "known_error": "Seven anion vacancies' levels were 0.5 eV from measured ones on average."}, "notes": ["The remaining notes are on the crystal's structure and ground state.", "The gap in r²SCAN is typically 20 to 30% too narrow, by our tests."], "caution": "Some of these results are doubtful; see the notes after them.", "structure": {"cell": {"a": 15.112, "b": 5.925, "c": 5.697}, "sites": [["Sr", "8c", 0.1116, 0.0205, 0], ["Sc", "4a", 0, 0, 0.4937], ["Ga", "4b", 0.25, 0.5722, 0.0238], ["O", "4b", 0.25, 0.6592, 0.3447], ["O", "8c", 0.012, 0.7465, 0.2459], ["O", "8c", 0.1441, 0.0663, 0.4721]], "relaxed_in": "r²SCAN", "starting_structure": "a calculated one from the Materials Project"}, "values": {"host_band_gap_eV": 4.5, "stable_charges": [2, 1, 0], "further_charges_may_be_stable": true, "transition_levels": [{"charges": "+2/+1", "above_valence_band_eV": 3.0, "below_conduction_band_eV": 1.51}, {"charges": "+1/0", "above_valence_band_eV": 4.04, "below_conduction_band_eV": 0.46}]}, "ground_state": {"method": "r²SCAN", "program": "our DFT code", "energy_above_hull_meV_per_atom": 0, "magnetic_order": "none"}, "notes_on_the_results": {"notes": ["Charges from +2 to 0 were calculated, in a supercell of 90 atoms whose images lie 11.8 Å apart. There, at one mean-value k-point, away from Γ, VASP relaxed eight defect structures with PBEsol, and then, with r²SCAN, the best at each charge that the defect held. A relaxation stops, often at its first step in the second functional, once it is predicted to gain under 4 meV more in the first or 8 meV in the second, and that gain is counted. One that runs out of steps may have up to 50 meV left. The size correction (after Kumagai and Oba) uses a static permittivity of 12 to 21 by axis. Of three sites it is on the one that is lowest at a charge of +2, by 0.96 and 1.90 eV in PBEsol. Its other charges were started only there, and on another site its levels may differ.", "VASP then ran HSE06 on three of the defect's structures and on the perfect cell, with the atoms held. Those are the states that were stable in r²SCAN or might become so, and the hybrid hasn't tested any other charge. The valence-band top is the perfect cell's highest level, moved by r²SCAN's step from its k-point to the true top, and the gap of 4.5 eV is HSE06's by our DFT code.", "As the Fermi level rises through the gap, the defect's charge seems to go from +2 to +1, then 0. (+2/+1) lies 3.00 eV above the valence-band top and 1.51 eV below the conduction-band bottom. (+1/0) lies 4.04 eV above the valence-band top and 0.46 eV below the conduction-band bottom. No negative state was found to be stable in the gap.", "Counting from the valence-band top, the study from r²SCAN's energies, in the same gap, has (+2/+1) at 3.04 eV; (+1/0) at 4.07 eV.", "At a charge of +2, its 2 nearest Sc (at first 2.06 Å away) move about 0.15 Å outwards. At a charge of +1, with one unpaired electron and 47% of the atoms' spin on two Sc, its 2 nearest Sc (at first 2.06 Å away) move about 0.05 Å outwards. At a charge of 0, its 2 nearest Sc (at first 2.06 Å away) move by under 0.05 Å on average.", "No run was made at a negative charge, since the search stops where PBEsol shows no level of the defect's own for more electrons, so such a state isn't ruled out.", "The study in r²SCAN has these doubts, which the hybrid hasn't tested. A separate search, for the crystal's neutral vacancies, which our DFT code relaxed from a learned potential's guesses, found this defect lower, with a formation energy at the valence-band top of 0.65 eV at a charge of 0, though perhaps on another site. So a stable charge or a level may be missing or wrong here.", "HSE06 often makes so wide a gap too narrow, by a few tenths of an eV or, in the widest, by over 2 eV, so levels may lie further from one edge or both than is given, and one just inside the true gap may be missed."]}, "run_times": {"this_property": ["Our DFT code, r²SCAN single point (18 atoms, 32 k-points): 11 s on 4 vCPUs (AMD EPYC).", "Our DFT code, HSE06 single point (18 atoms, 32 k-points): 54 s on 16 vCPUs (AMD EPYC).", "Our DFT code, r²SCAN single point with band energies (18 atoms, 75 k-points, bands at 4 k-points): 16 s on 4 vCPUs (AMD EPYC).", "Our DFT code, r²SCAN DFPT Γ-point phonons, permittivity and Born charges with their ground state (18 atoms, 32 k-points, further k-points of its own for the field's response): 6.7 min on 4 vCPUs (AMD EPYC 7R43).", "pydefect, finite-size charge corrections, 9 runs: 2 to 3 s each on 4 vCPUs (AMD EPYC), summing to 21 s.", "Its runs, timed or not, include those on the perfect crystal, and the semilocal search for the defect's structures."]}}